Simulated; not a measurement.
{"series": "on several surfaces: first TiCl₄ binds at X–H and loses Cl as HCl; and in this step the grafted group loses Cl as HCl to another X–H", "what_changes": "the surface", "about": "These values are gathered from the members' own records, and the series may have further members that aren't given here. A pair of members is compared in the methods that have both. The methods disagree on it if two put it in opposite orders, each by more than any stated margin, and it's otherwise too close to tell if one is within that margin. Signs are counted likewise. A percentage is null where the mean size is within the margin. Agreement between methods doesn't show that they're right.", "quantities": [{"quantity": "the barrier from the lowest earlier minimum on the surface to the saddle, in eV"}, {"quantity": "the largest rise on the whole way from the reactants to the products, any desorption included, in eV"}, {"quantity": "the reaction energy, in eV", "methods_and_checks": ["Plane-wave PAW DFT on slabs in VASP 6.6.1, with no zero-point terms. A learned potential proposed the structures, r²SCAN+rVV10 converged them, and any other method is a single point on those. This sort of step missed our check against measurements. Against 4 measured apparent activation energies, of silanes with silica's OH and of water with Al–CH₃, with zero-point terms added, r²SCAN+rVV10 was off by 0.27 eV on average (31% of their mean size), and too low in 2. On the same structures the error was 0.26 eV (30%) in HSE06-D3(BJ), 0.28 eV (33%) in rev-vdW-DF2, 0.48 eV (56%) in RPBE. Of 5 differences over 0.3 eV between those cases, r²SCAN+rVV10 had the right sign in 3, and was off by 0.45 eV (55%) on average. One reference was measured in supercritical CO₂, and one is our slope through two measured rates. No barrier of a metal precursor, or on a nitride, was checked. As a rough test of energies, one molecule's ligand exchanges in r²SCAN+rVV10 released this share of a whole cycle's measured heat, which includes the film's condensation: 72% for Al₂O₃. These checks, and any counts of repeated searches, are from calculations in our DFT code, another code. On our DFT code's structures for 81 cases, VASP's barriers and energies differed from that code's by a mean 0.016 eV in r²SCAN+rVV10 (1.4% of their mean size), by 0.009 eV or less in HSE06-D3(BJ) and RPBE (under 1%), and by 0.031 eV in rev-vdW-DF2 (3%). In the 38 quickest of 64 cases that were repeated whole, r²SCAN+rVV10's values differed by a median 0.013 eV (1%). But three of those searches ended with another path or site, and had values up to fourfold, or 1.5 eV, apart. RPBE has no dispersion term, so can put a state that dispersion binds, as it does a large adsorbed molecule, far too high. The methods' agreement is therefore also counted without it."], "members": [{"member": "amorphous InGaZnO₄ with 6.9 OH per nm²", "note": "It lies at whichever site of one amorphous patch its own search chose, so a difference from another member can be that of their sites.", "r²SCAN+rVV10": 0.91, "HSE06-D3(BJ)": 0.77, "rev-vdW-DF2": 0.69, "RPBE": -0.09}, {"member": "hydroxylated monoclinic HfO₂(-111), with 2.3 terminal OH and 2.3 bridging OH per nm²", "note": "Its own record lists a doubt. Its largest rise ends at a product far above its lowest.", "r²SCAN+rVV10": 1.7, "HSE06-D3(BJ)": 1.73, "rev-vdW-DF2": 1.46, "RPBE": 0.7}, {"member": "hydroxylated monoclinic HfO₂(001), with 7.6 bridging OH per nm²", "note": "Its own record lists a doubt. Its largest rise ends at a product far above its lowest.", "r²SCAN+rVV10": 0.92, "HSE06-D3(BJ)": 0.87, "rev-vdW-DF2": 0.79, "RPBE": 0.25}], "agreement": {"margin": 0.03, "all methods but RPBE": {"on_each_member's_sign": {"agree": 3, "disagree": 0}, "on_each_pair's_order": {"agree": 2, "disagree": 0, "too_close_to_tell": 1}}, "all methods": {"on_each_member's_sign": {"agree": 2, "disagree": 1}, "on_each_pair's_order": {"agree": 2, "disagree": 0, "too_close_to_tell": 1}}, "HSE06-D3(BJ) against r²SCAN+rVV10": {"on_each_member's_sign": {"agree": 3, "disagree": 0}, "on_each_pair's_order": {"agree": 2, "disagree": 0, "too_close_to_tell": 1}, "mean_difference": -0.0533, "mean_absolute_difference_as_percent_of_the_mean_size": 6.2, "mean_absolute_difference_in_changes_between_members_as_percent_of_their_mean_size": 21.5}, "rev-vdW-DF2 against r²SCAN+rVV10": {"on_each_member's_sign": {"agree": 3, "disagree": 0}, "on_each_pair's_order": {"agree": 2, "disagree": 0, "too_close_to_tell": 1}, "mean_difference": -0.197, "mean_absolute_difference_as_percent_of_the_mean_size": 16.7, "mean_absolute_difference_in_changes_between_members_as_percent_of_their_mean_size": 13.9}, "RPBE against r²SCAN+rVV10": {"on_each_member's_sign": {"agree": 2, "disagree": 1}, "on_each_pair's_order": {"agree": 2, "disagree": 0, "too_close_to_tell": 1}, "mean_difference": -0.89, "mean_absolute_difference_as_percent_of_the_mean_size": 75.6, "mean_absolute_difference_in_changes_between_members_as_percent_of_their_mean_size": 41.8}}}]}